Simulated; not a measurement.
{"formula": "Li2PdBr6", "space_group": "P-31m", "property": "effective masses", "method": {"name": "r²SCAN+rVV10 without spin–orbit coupling or phonons, as the bare bands' conductivity masses, averaged over each edge's carriers at 300 K", "program": "The DFT code and BoltzTraP2 26.3.1", "known_error": "We have no test on bands as narrow as its holes', whose masses depend strongly on the functional, and whose real carriers often hop as small polarons, while in our tests the electrons' masses of 12 semiconductors were 8% off HSE06's."}, "notes": ["A carrier's mass is the harmonic mean over directions.", "The distance to the next band is the least at one k-point, among the states within 0.1 eV of the edge.", "The remaining notes are on the crystal's structure and ground state.", "In our tests on compounds of Rh, Ir, Pd, Pt or Au with oxygen or a halogen, the gap in r²SCAN+rVV10 was typically 30 to 50% narrower than HSE06's, which may itself be too wide."], "caution": "Some of these results are doubtful; see the notes after them.", "structure": {"cell": {"a": 6.479, "c": 6.248}, "sites": [["Li", "2c", "1/3", "2/3", 0], ["Pd", "1a", 0, 0, 0], ["Br", "6k", 0.3119, 0, 0.2327]], "relaxed_in": "r²SCAN+rVV10", "starting_structure": "a calculated one, made by putting other elements into a structure from the Materials Project or the Crystallography Open Database and relaxing it with the learned potential PET-OMat"}, "values": {"electron_mass_mₑ": 2.8, "electron_masses_by_direction_mₑ": {"in the ab plane": 4.0, "along c": 1.8}, "electron_density_of_states_mass_mₑ": 8.7, "effective_density_of_conduction_states_at_300_K_per_cm3": 6.5e+20, "conduction_bottom_at": "L", "distance_to_the_next_conduction_band_eV": 0.0, "hole_mass_mₑ": 3.2, "hole_masses_by_direction_mₑ": {"in the ab plane": 4.7, "along c": 2.0}, "hole_density_of_states_mass_mₑ": 7.2, "effective_density_of_valence_states_at_300_K_per_cm3": 4.8e+20, "valence_top_at": "M", "distance_to_the_next_valence_band_eV": 0.0}, "ground_state": {"method": "r²SCAN+rVV10", "program": "dft", "energy_above_hull_meV_per_atom": 0, "magnetic_order": "none"}, "notes_on_the_results": {"notes": ["HSE06 puts the valence top at Γ, so the holes' masses may differ from these.", "With spin–orbit coupling the valence top is at Γ, so the holes' masses may differ from these."]}, "run_times": {"this_property": ["r²SCAN+rVV10 single point with band energies (9 atoms, 4×4×4 k-mesh, bands at 44 k-points): 10 s on 4 vCPUs (AMD EPYC).", "r²SCAN+rVV10 single point with band energies, 4 runs (9 atoms, 4×4×4 k-mesh): from 6 s to 12 s (both of those: bands at 320 k-points) on 16 vCPUs (AMD EPYC), summing to 34 s.", "BoltzTraP2, band interpolation and Boltzmann transport (9 atoms, 8 bands, 533 irreducible k-points): 9 s on 4 vCPUs (AMD EPYC).", "Together these used 10 vCPU-minutes."]}}